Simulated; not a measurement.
{"formula": "Sr3BiV3O12", "space_group": "C2/m", "property": "Bader charges", "method": {"name": "r²SCAN, with Bader's analysis of the density", "program": "our DFT code", "known_error": "In our tests on over 100 crystals, our DFT code's and VASP's mean charges of an element differed by 0.01 e in the median, and by about 0.3 e at most, in perchlorates, where our DFT code's match a calculation with all the electrons."}, "notes": ["Sites are numbered by element in the order of the structure's list, and are given only where an element's atoms differ by 0.05 e or more.", "A Bader charge is not an oxidation state: in a salt it's usually smaller, and in an alloy it also counts how the atoms share the space.", "Our own script averages the atoms' charges, and gives any maximum of the density on a bond between two like atoms of a non-metal or metalloid to those atoms.", "The values leave out spin–orbit coupling.", "The remaining notes are on the crystal's structure and ground state.", "With spin–orbit coupling a gap in r²SCAN is usually too narrow, so it needn't be nearer the real one than the gap without."], "caution": "The crystal's structure or ground state is in some doubt; see the notes after the results.", "structure": {"cell": {"a": 9.83, "b": 16.88, "c": 7.329, "beta": 117.1}, "sites": [["Sr", "4i", 0.194, 0, 0.6216], ["Sr", "8j", 0.2074, 0.3431, 0.5978], ["Bi", "4g", 0, 0.3163, 0], ["V", "4i", 0.396, 0, 0.2099], ["V", "8j", 0.0892, 0.168, 0.7855], ["O", "4i", 0.2595, 0, 0.9736], ["O", "4i", 0.3185, 0, 0.3772], ["O", "8j", 0.0225, 0.2511, 0.3201], ["O", "8j", 0.0005, 0.4127, 0.2418], ["O", "8j", 0.0274, 0.0896, 0.3163], ["O", "8j", 0.1582, 0.1842, 0.0411], ["O", "8j", 0.2415, 0.16, 0.7267]], "relaxed_in": "r²SCAN", "starting_structure": "a calculated one from the Materials Project"}, "values": {"mean_charges_e": {"Sr": 1.66, "Bi": 2.08, "V": 2.24, "O": -1.15}, "charges_of_unlike_sites_e": {"O1": -1.02, "O2": -1.17, "O3": -1.18, "O4": -1.2, "O5": -1.1, "O6": -1.13, "O7": -1.19}, "mean_basin_volumes_Å3": {"Sr": 16.5, "Bi": 17.1, "V": 7.3, "O": 15.0}}, "ground_state": {"method": "r²SCAN", "program": "our DFT code", "energy_above_hull_meV_per_atom": 77, "magnetic_order": "none"}, "notes_on_the_results": {"notes": ["The remaining notes are on the crystal's structure and ground state.", "The ground state's band edges weren't searched for again with spin–orbit coupling, so its gap with that may be too wide.", "Without spin–orbit coupling, a wide gap in r²SCAN of an oxide of Bi is typically within about 10% of the measured edge of absorption."]}, "run_times": {"this_property": ["Our DFT code, r²SCAN single point with Bader charges (38 atoms, 80 k-points): 27 s on 16 vCPUs (AMD EPYC)."]}}